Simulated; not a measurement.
{"formula": "KCaBr3", "space_group": "Pnma", "property": "Bader charges", "method": {"name": "r²SCAN+rVV10, with Bader's analysis of the density", "program": "our DFT code", "known_error": "In our tests on over 100 crystals, our DFT code's and VASP's mean charges of an element differed by 0.01 e in the median, and by about 0.3 e at most, in perchlorates, where our DFT code's match a calculation with all the electrons."}, "notes": ["A Bader charge is not an oxidation state: in a salt it's usually smaller, and in an alloy it also counts how the atoms share the space.", "Our own script averages the atoms' charges, and gives any maximum of the density on a bond between two like atoms of a non-metal or metalloid to those atoms.", "The remaining notes are on the crystal's structure and ground state.", "The gap of a halide in r²SCAN+rVV10 is typically 25 to 35% too narrow, by our tests."], "structure": {"cell": {"a": 8.004, "b": 10.889, "c": 7.442}, "sites": [["K", "4c", 0.086, 0.25, 0.4676], ["Ca", "4a", 0, 0, 0], ["Br", "4c", 0.4703, 0.25, 0.6145], ["Br", "8d", 0.1927, 0.5562, 0.6842]], "relaxed_in": "r²SCAN+rVV10", "starting_structure": "a calculated one from the Materials Cloud three-dimensional crystals database, as copied in the data set Massive Atomic Diversity"}, "values": {"mean_charges_e": {"K": 0.86, "Ca": 1.56, "Br": -0.81}, "mean_basin_volumes_Å3": {"K": 21.9, "Ca": 13.6, "Br": 42.2}}, "ground_state": {"method": "r²SCAN+rVV10", "program": "our DFT code", "energy_above_hull_meV_per_atom": 9, "magnetic_order": "none"}, "notes_on_the_results": {"notes": ["The remaining notes are on the crystal's structure and ground state.", "The crystal lies 9 meV per atom above another structure of this formula, one from the Materials Project in space group Cmcm."]}, "run_times": {"this_property": ["Our DFT code, r²SCAN+rVV10 single point with Bader charges (20 atoms, 72 k-points): 14 s on 16 vCPUs (AMD EPYC)."]}}